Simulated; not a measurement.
{"material": "amorphous Ta₅₂Hf₄₈ oxide", "nominal_atomic_percent": {"Hf": 14.72, "O": 69.33, "Ta": 15.95}, "how_its_cells_were_made": "The learned potential PET-MAD-S 1.6 cooled 6 melts of about 100 atoms (starting temperature 4300 to 4500 K) at 95 to 99 K/ps, with its pressure corrected to DFT's, to 45% of their starting temperature, and then to 300 K in a few ps. VASP, in r²SCAN+rVV10 without spin, then relaxed each glass's atoms and volume at 0 K. Springs kept the hot anions from pairing. So fast a quench leaves more disorder than a real glass has, and the composition may really crystallise or unmix.", "cell": "Number 5 of 6. One cell's values scatter about the glass's.", "atoms_in_the_cell": {"Hf": 15, "O": 70, "Ta": 16}, "structure": {"method": "A learned potential's quench, last relaxed in r²SCAN+rVV10 by our DFT code.", "cubic_cell_side_angstrom": 10.944, "positions_angstrom": {"Hf": [[8.7, 1.37, 5.0], [5.47, 0.53, 4.38], [9.58, 5.23, 1.18], [1.15, 9.73, 9.3], [5.29, 1.18, 10.64], [5.55, 6.15, 1.76], [7.37, 6.62, 10.19], [1.79, 7.45, 1.12], [10.2, 9.56, 2.87], [8.04, 5.04, 4.22], [1.93, 10.88, 1.34], [3.52, 3.27, 2.23], [8.97, 9.46, 8.61], [3.68, 8.28, 3.88], [0.83, 5.58, 3.67]], "O": [[9.6, 3.57, 8.42], [6.92, 5.24, 5.92], [7.15, 1.48, 0.64], [7.6, 10.03, 7.14], [6.6, 4.58, 2.75], [4.47, 9.61, 6.79], [0.78, 5.01, 8.35], [5.13, 2.75, 1.03], [5.8, 0.47, 8.51], [1.69, 1.16, 5.47], [0.35, 6.17, 1.76], [1.68, 3.71, 3.56], [3.22, 4.53, 9.34], [6.43, 9.65, 4.58], [6.72, 1.2, 5.8], [9.47, 1.59, 9.99], [1.16, 2.5, 8.96], [2.2, 7.07, 3.17], [0.82, 0.13, 10.64], [9.8, 1.63, 6.6], [3.21, 9.25, 1.96], [4.67, 6.44, 8.21], [9.02, 10.3, 4.57], [7.37, 2.91, 7.41], [0.58, 9.03, 1.44], [0.82, 10.82, 3.24], [4.13, 6.81, 5.3], [1.92, 9.09, 5.55], [10.23, 2.01, 3.89], [4.98, 4.04, 7.12], [7.33, 8.2, 8.94], [10.71, 3.83, 0.13], [9.39, 0.38, 1.7], [6.41, 7.84, 6.6], [6.09, 7.82, 0.36], [2.79, 1.37, 2.72], [8.15, 10.2, 10.34], [7.78, 2.94, 4.04], [8.69, 3.29, 1.54], [7.02, 5.31, 8.61], [0.76, 6.18, 5.57], [5.15, 2.35, 3.47], [4.83, 9.23, 9.5], [1.0, 7.84, 7.82], [8.02, 7.18, 4.5], [5.29, 2.73, 9.23], [5.72, 5.31, 10.73], [7.08, 0.74, 3.02], [4.29, 1.26, 6.16], [9.43, 6.26, 7.7], [2.25, 10.66, 7.89], [10.68, 8.09, 4.11], [9.8, 5.12, 3.28], [9.63, 8.62, 6.6], [9.41, 6.15, 10.26], [4.07, 5.08, 2.56], [10.42, 8.48, 9.61], [5.26, 7.72, 2.93], [8.4, 9.0, 2.05], [10.47, 10.79, 8.33], [1.23, 6.18, 10.43], [3.82, 10.29, 4.38], [3.55, 0.42, 0.14], [0.66, 1.82, 1.63], [3.79, 7.02, 0.73], [2.47, 8.83, 10.53], [9.24, 4.33, 5.7], [2.42, 3.61, 0.62], [5.71, 10.33, 0.95], [7.79, 6.13, 1.23]], "Ta": [[10.89, 6.56, 8.9], [2.89, 10.75, 6.16], [0.4, 7.97, 5.91], [7.65, 10.44, 1.16], [5.72, 2.14, 7.3], [6.76, 2.62, 2.33], [1.12, 1.76, 3.75], [5.88, 9.44, 7.95], [1.47, 4.15, 10.02], [5.01, 4.68, 9.09], [9.95, 2.01, 0.81], [8.47, 4.59, 7.36], [7.87, 8.81, 5.37], [10.44, 1.84, 8.37], [4.43, 8.83, 0.37], [5.38, 6.22, 6.5]]}}, "density": {"method": "The volume that VASP's r²SCAN+rVV10 gave after the learned potential's quench.", "known_error": "It was 4% from the measured density (root mean square) in 45 oxide glasses and dense films.", "g_per_cm3": 8.48}, "thermal_conductivity": {"method": "Calculated by the harmonic theory of Allen and Feldman, in r²SCAN+rVV10 without spin, by our plane-wave PAW DFT code. That relaxed the cell's atoms again at its volume, to 0.003 eV/Å, and found its force constants by perturbation theory, at 500 eV and Γ. They were interpolated to 4×4×4 wavevectors, with the long-ranged forces of the Born charges. A mode's diffusivity sums its couplings to the others by the heat flux, and we gave that sum's delta function a Gaussian's standard deviation of 1.1 meV, which is four spacings of the lower half of the modes. The modes have Bose–Einstein statistics, and the structure is frozen at every temperature. Anharmonicity, the long free paths of sound waves, any electrons' heat and a film's interfaces are left out.", "known_error": "It usually reads low, and it failed its check on films. For about 55 bulk oxide glasses at room temperature, it gave a median 0.8 of the measured value, and 0.65 to 1.1 for eight in ten. About a quarter of those were measured as diffusivities, which we multiplied by our own heat capacities. For 19 oxide and nitride films the median was 0.8 too, but that range was 0.5 to 1.6, and it predicted the changes between one laboratory's films no better than assuming none. In–Zn and In–Ga–Zn oxides read 0.45 to 0.75, and no oxide of Hf or Zr could be checked. Other temperatures are nearly unchecked, and the cold values can be much lower still, as Si₃N₄'s was at 100 K.", "at_300_k_w_per_m_k": 0.776, "along_x_y_and_z_at_300_k_w_per_m_k": [0.804, 0.743, 0.782], "by_temperature_w_per_m_k": {"100 K": 0.395, "150 K": 0.535, "200 K": 0.64, "250 K": 0.719, "300 K": 0.776, "400 K": 0.851, "500 K": 0.894, "600 K": 0.92}}, "dielectric_response": {"method": "Perturbation theory in r²SCAN+rVV10 by our DFT code, on a shifted 2×2×2 mesh, with the ions' part from the harmonic modes at Γ. One soft mode can dominate that part in a cell.", "known_error": "These weren't themselves checked against measurements. In 356 oxide cells both constants were a median 2% above those of a method in VASP, whose static constant erred by about 25% against measured oxides. That one was 1.6 to 1.8 times too high for five of nine films with much La or Zr, and only 0.4 to 0.6 of the four highest measured constants, those of Nb₂O₅, SrTa₂O₆, LaLuO₃ and a bismuth borate.", "electronic_dielectric_constant": 4.39, "static_dielectric_constant": 21.2, "mean_born_charges_e": {"Hf": 5.2, "O": -2.51, "Ta": 6.12}}, "run_times": ["r²SCAN+rVV10 relaxation, perturbation theory with a field and Allen–Feldman sums in our DFT code (101 atoms): 706 s on 16 vCPUs (AMD EPYC)."]}